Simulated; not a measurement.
{"formula": "ZrRhZn4", "space_group": "F-43m", "property": "a calculation that gave no result", "of": {"calculation": "magnetocrystalline anisotropy", "settings": {"functional": "r2SCAN", "self-consistent": false}}, "method": {"name": "magnetocrystalline anisotropy, for the crystal as relaxed in r²SCAN", "program": "dft"}, "notes": ["The remaining notes are on the crystal's structure and ground state.", "r²SCAN can give a metal moments that are too large, or that the real one lacks, and can choose the wrong order."], "structure": {"cell": {"a": 7.057}, "sites": [["Zr", "4a", 0, 0, 0], ["Rh", "4c", 0.25, 0.25, 0.25], ["Zn", "16e", 0.6247, 0.6247, 0.6247]], "relaxed_in": "r²SCAN", "starting_structure": "a calculated one from the Alexandria database"}, "ground_state": {"method": "r²SCAN", "program": "dft", "energy_above_hull_meV_per_atom": 62, "magnetic_order": "ferromagnetic"}, "notes_on_the_results": {"notes": ["No orbital moments are given, since the spins' response to spin–orbit coupling could not be solved. By its cubic symmetry the crystal has no anisotropy of second order."]}, "run_times": {"this_calculation": ["r²SCAN single point with force-theorem magnetic anisotropy, stopped by an error (6 atoms, 432 k-points, spin-polarised): 15 s on 16 vCPUs (AMD EPYC)."]}}